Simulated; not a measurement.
{"formula": "TlCuOsCl6", "space_group": "C2", "property": "Bader charges", "method": {"name": "r²SCAN+rVV10, with Bader's analysis of the density", "program": "our DFT code", "known_error": "In our tests on over 100 crystals, our DFT code's and VASP's mean charges of an element differed by 0.01 e in the median, and by about 0.3 e at most, in perchlorates, where our DFT code's match a calculation with all the electrons."}, "notes": ["A Bader charge is not an oxidation state: in a salt it's usually smaller, and in an alloy it also counts how the atoms share the space.", "Our own script averages the atoms' charges, and gives any maximum of the density on a bond between two like atoms of a non-metal or metalloid to those atoms.", "The values leave out spin–orbit coupling.", "The remaining notes are on the crystal's structure and ground state.", "r²SCAN binds monovalent Cu in halides too weakly against divalent Cu and the metal, by 0.3 to 0.5 eV for each Cu atom in our tests against measurement. So it makes the real CuCl, CuBr and CuI unstable, and halides with less Cu too stable.", "Without a U, the gap in r²SCAN+rVV10 of a compound with moments on an open d shell can be several times too narrow.", "With spin–orbit coupling a gap in r²SCAN+rVV10 is usually too narrow, so it needn't be nearer the real one than the gap without.", "The magnetic orders were compared without spin–orbit coupling, which is strong on Os, and can change which is lowest.", "r²SCAN+rVV10 can choose the wrong magnetic order, or give one to a crystal that really has none."], "caution": "The crystal's structure or ground state is in some doubt; see the notes after the results.", "values": {"mean_charges_e": {"Tl": 0.79, "Cu": 0.89, "Os": 1.38, "Cl": -0.51}, "mean_basin_volumes_Å3": {"Tl": 32.6, "Cu": 11.3, "Os": 14.2, "Cl": 28.0}}, "structure": {"cell": {"a": 6.453, "b": 10.503, "c": 6.941, "beta": 92.59}, "sites": [["Tl", "2a", 0, 0, 0], ["Cu", "2b", 0, 0.6884, 0.5], ["Os", "2b", 0, 0.3484, 0.5], ["Cl", "4c", 0.1335, 0.5182, 0.6957], ["Cl", "4c", 0.159, 0.203, 0.7099], ["Cl", "4c", 0.1961, 0.841, 0.6729]], "relaxed_in": "r²SCAN+rVV10", "starting_structure": "a calculated one from the Alexandria database"}, "ground_state": {"method": "r²SCAN+rVV10", "program": "our DFT code", "energy_above_hull_meV_per_atom": 85, "magnetic_order": "ferromagnetic"}, "notes_on_the_results": {"notes": ["The basins leave out 4% of the cell, where the density is under 0.001 electrons per bohr³.", "The remaining notes are on the crystal's structure and ground state.", "The crystal's relaxation began in space group P312 with 9 atoms in the primitive cell, and didn't keep that symmetry."]}, "run_times": {"this_property": ["Our DFT code, r²SCAN+rVV10 single point with Bader charges (36 atoms, 128 k-points, spin-polarised): 11 min on 16 vCPUs (Intel Xeon)."]}}